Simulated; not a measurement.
{"formula": "VMnRh4Ga2", "space_group": "P4/mmm", "property": "magnetic moments under pressure", "method": {"name": "r²SCAN, from cells of slightly less and more volume with the shape and atoms relaxed, at 0 K", "program": "dft", "known_error": "In our tests of r²SCAN on three strongly magnetic metals, the net moment's fall with pressure was within 12% of the measured one in two of them, but three times too small in YFe₂, and in 29 crystals whose d ln m/d ln V was 1 or more, another meta-GGA found no magnetic order in half, and typically differed by a factor of two in the rest."}, "notes": ["The remaining notes are on the crystal's structure and ground state.", "r²SCAN can give a metal moments that are too large, or that the real one lacks, and can choose the wrong order."], "structure": {"cell": {"a": 4.255, "c": 6.04}, "sites": [["V", "1a", 0, 0, 0], ["Mn", "1d", 0.5, 0.5, 0.5], ["Rh", "4i", 0, 0.5, 0.2452], ["Ga", "1b", 0, 0, 0.5], ["Ga", "1c", 0.5, 0.5, 0]], "relaxed_in": "r²SCAN", "starting_structure": "a calculated one from the Open Quantum Materials Database"}, "values": {"log_moment_slope_with_log_volume": 0.31, "hydrostatic_bulk_modulus_GPa": 209}, "ground_state": {"method": "r²SCAN", "program": "dft", "energy_above_hull_meV_per_atom": 0, "magnetic_order": "ferromagnetic"}, "notes_on_the_results": {"notes": ["With 2% less and more volume (steps of 0.02 in ln V), and the shape and atoms relaxed, in the same magnetic order, the pressure changes by +4.39 and −3.98 GPa, which is a bulk modulus of 209 GPa. Each 1% of volume changes a by 0.34% and c by 0.32%.", "The integral of the spin density's size, which is 0.83 μB per atom, changes by −0.62% when squeezed and by +0.60% when stretched, so d ln m/d ln V is 0.31. The net moment changes by −0.019 and +0.018 μB per formula unit."]}, "run_times": {"this_property": ["r²SCAN relaxation in a fixed cell, 7 runs (8 atoms, 768 k-points, spin-polarised): from 11 s (1 step) to 20 s (3 steps) on 16 vCPUs (AMD EPYC), summing to 1.7 min."]}}